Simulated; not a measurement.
{"fragment": "Al(N(CH3)2)2(acac)", "formula": "AlC9H19N2O2", "abbreviations": {"acac": "acetylacetonate, C5H7O2"}, "face": "NiAl(110)", "about": "Part of a network of reactions for the thermal atomic layer deposition of NiAl on itself. The slab was cut from the crystal at rev-vdW-DF2's lattice (a = 2.881 Å), and is 6.2 Å thick, with its lowest 50% of atoms held and Al and Ni outermost. In rev-vdW-DF2 it had the lowest surface energy of 8 endings of 5 low-index faces that aren't polar, each in its smallest cell, at chemical potentials midway between those of the film's equilibria with its two neighbouring solids. In rev-vdW-DF2's tests of this slab with Cl, CO and an adatom, a finer k-mesh than the energies' moved an energy of adsorption by up to 0.02 eV (1.2%), a wider cell (where the site was the same) by 0.01 eV (1.1%), and more held layers by 0.04 eV (2.9%), where the percentages are of those energies' mean size.", "method": "Plane-wave PAW DFT. rev-vdW-DF2 made the structures and vibrations, from starts that learned potentials proposed, and r²SCAN+rVV10, optB88-vdW and RPBE are single points on those structures. optB88-vdW is close kin to rev-vdW-DF2, so their agreement shows little, and RPBE has no dispersion, so it binds large fragments too weakly. A star marks what is adsorbed. Each fragment is alone in its cell on a clean face, where a film that grows is crowded and rough. Energies are electronic, with no zero-point energy unless they say so. The slab is Al56Ni56, with its lowest 56 atoms held, in a cell of 1.64 nm² by 27.5 Å, with a dipole correction. Its k-mesh is 2×2 shifted for structures and 3×3 for energies, which are extrapolated from a Gaussian smearing of 0.2 eV. Each energy had a search for lower electronic states. rev-vdW-DF2's also tested for a magnet, and the other methods have spin only where it found one. Free molecules and solids were relaxed in rev-vdW-DF2 too, in cells and meshes of their own, and each method has one cutoff for them and the slab. Atoms count as bonded within 1.22 times the sum of their covalent radii plus 0.1 Å, and hollows of different stacking aren't told apart. Wavenumbers are with the slab held still, so by the reduced mass the stretch of a bond to one of its atoms is too low, by up to about half where that atom is much the lighter.", "search": "The learned potential PET-MAD relaxed 112 starts, which were made by docking it at random sites. It then tried 96 changes to the lowest. Another learned potential relaxed 144 more starts. DFT relaxed 4 of the proposed structures.", "known_errors": ["Against 9 binding energies of H, O and small molecules on Ru, Rh and Ir, derived from measurements, the mean absolute error was 0.33 eV (29% of the mean size) in rev-vdW-DF2, 0.49 (43%) in r²SCAN+rVV10, 0.33 (29%) in optB88-vdW and 0.29 (25%) in RPBE. In rev-vdW-DF2, all of them were too strong. RPBE's error is mostly that of NH₃ and two alkanes, which it binds too weakly or not at all. In rev-vdW-DF2, 7 differences between them of over 0.2 eV (0.61 on average) were 25% off, and 100% had the right sign. So rev-vdW-DF2 missed our pass mark (0.2 eV and 25%, with differences under 50% off and 85% right in sign). Trends between faces are barely tested. No measured case had a halogen, a precursor or a large ligand, or was on Mo or a compound.", "In all 26 whole reactions that were checked against tabulated enthalpies (of metal halides, carbonyls and RuO₄), all four methods put the way from the gaseous precursor to the film too far uphill, by a mean 1.6 to 1.9 eV a molecule (47% to 57% of the mean size). Their spread doesn't show this error, and how it's shared among the steps is unknown.", "A random 75 early fragments were searched again, about three times as hard and from another seed. In rev-vdW-DF2 that found a state over 0.1 eV lower (3% of a mean formation energy) in 6 of them, by at most 0.8 eV. The larger ones among them had had about 50 to 65 starts on PET-MAD, where later ones have 112."], "first_starts_that_became_something_else_on_PET-MAD": {"Al(N(CH3)2)(acac)* + N(CH3)2*": 2}, "adsorption_energy_eV": {"reaction": "Al(N(CH3)2)2(acac)(g) → Al(N(CH3)2)2(acac)*", "rev-vdW-DF2": -2.07, "r²SCAN+rVV10": -2.25, "optB88-vdW": -2.23, "RPBE": -0.08, "range": "2.17 eV, 131% of their mean size (0.18 eV without RPBE)", "signs": "agree"}, "formation_energy_eV": {"reaction": "Al(solid) + 9 CH4(g) + 2 H2O(g) + 2 NH3(g) → Al(N(CH3)2)2(acac)* + 13.5 H2(g)", "rev-vdW-DF2": 4.73, "r²SCAN+rVV10": 5.64, "optB88-vdW": 4.1, "RPBE": 8.79, "range": "4.69 eV, 81% of their mean size (1.54 eV without RPBE)", "signs": "agree"}, "desorption": {"about": "Whole, by detailed balance with an ideal gas, assuming that every collision sticks with no barrier, on 15 sites a nm². It may react sooner. The adsorbate's atoms vibrate harmonically on a rigid slab, with imaginary modes and those under 50 cm⁻¹ raised to that, which understates the entropy of what is loosely bound.", "°C": [200, 300, 400], "rev-vdW-DF2_zero_point_change_on_adsorbing_eV": 0.06, "free_energy_of_adsorption_at_10_Pa_eV": {"rev-vdW-DF2": [-0.41, -0.08, 0.25], "r²SCAN+rVV10": [-0.59, -0.25, 0.07], "optB88-vdW": [-0.57, -0.24, 0.09]}, "log10_rate_constant_per_s": {"rev-vdW-DF2": [-0.6, 3.0, 5.5], "r²SCAN+rVV10": [-2.5, 1.5, 4.2], "optB88-vdW": [-2.3, 1.6, 4.4], "range": [1.9, 1.5, 1.3]}, "unbound_at_this_structure_or_too_weakly_bound_for_a_rate_in": ["RPBE"]}, "in_rev-vdW-DF2": {"bonded": "Al to 2 Al and 1 Ni; N to 1 Al (×2)", "bonds_to_the_slab_Å": {"Al1–Ni(s)": [2.67], "Al1–Al(s)": [3.05, 3.06], "N20–Al(s)": [2.04], "N29–Al(s)": [2.04]}, "own_bonds_Å": {"C2–C6": 1.49, "Al1–O7": 1.85, "C6–O7": 1.3, "C6–C8": 1.4, "C8–C10": 1.4, "C10–C11": 1.5, "Al1–O15": 1.93, "C10–O15": 1.28, "Al1–N20": 1.98, "C16–N20": 1.48, "N20–C21": 1.48, "Al1–N29": 1.98, "C25–N29": 1.48, "N29–C30": 1.48}, "bader_charge_e": -0.32, "bader_charges_e": {"Al1": 2.37, "C2": 0.01, "C6": 0.72, "O7": -1.32, "C8": -0.05, "C10": 0.77, "C11": 0.01, "O15": -1.27, "C16": 0.28, "N20": -1.47, "C21": 0.28, "C25": 0.28, "N29": -1.47, "C30": 0.28}, "work_function_eV": {"clean": 4.87, "with_it": 3.39}, "d_band_centre_of_the_bonded_atoms_when_clean_eV": -1.54, "largest_move_of_a_slab_atom_Å": 0.34, "wavenumbers_cm-1": "26 30 44 74 78 81 93 99 110 116 152 162 191 198 201 216 236 237 238 254 261 266 270 292 300 317 372 378 410 456 478 479 505 533 541 567 644 662 779 868 870 935 941 998 1005 1009 1011 1014 1017 1072 1074 1080 1082 1138 1140 1171 1196 1197 1282 1335 1347 1370 1374 1377 1403 1404 1405 1417 1419 1421 1425 1429 1430 1433 1436 1445 1449 1453 1528 1548 2895 2896 2898 2899 2935 2951 2956 2957 2963 2965 2977 2980 2982 2983 2986 3006 3049 3053 3123", "poses_and_their_eV_above_it_on_the_structures_mesh": [["Al to 2 Al and 1 Ni; N to 1 Al (×2)", 0.0], ["Al to 3 Al and 1 Ni; N to 1 Al (×2)", 0.04], ["Al to 2 Al and 1 Ni; N to 1 Al (×2)", 0.12]], "structure_Å": "Al1 0.00 0.00 2.44; C2 3.20 2.38 3.69; H3 3.66 2.66 4.65; H4 3.95 1.88 3.05; H5 2.90 3.28 3.14; C6 2.02 1.48 3.87; O7 1.46 1.08 2.77; C8 1.57 1.11 5.14; H9 2.10 1.49 6.01; C10 0.44 0.29 5.32; C11 -0.03 -0.08 6.70; H12 -1.07 0.24 6.82; H13 0.59 0.38 7.48; H14 -0.01 -1.17 6.81; O15 -0.24 -0.18 4.35; C16 1.66 -2.25 3.02; H17 1.58 -2.07 4.11; H18 2.46 -1.62 2.62; H19 1.94 -3.30 2.85; N20 0.36 -1.94 2.36; C21 -0.67 -2.79 3.00; H22 -1.66 -2.58 2.55; H23 -0.72 -2.59 4.08; H24 -0.45 -3.86 2.83; C25 -1.58 2.30 3.03; H26 -2.49 2.90 2.86; H27 -0.73 2.86 2.62; H28 -1.44 2.17 4.12; N29 -1.72 0.98 2.36; C30 -2.85 0.27 3.00; H31 -3.79 0.83 2.84; H32 -2.68 0.16 4.08; H33 -2.98 -0.73 2.55; Al(s) 0.43 -2.18 0.34; Al(s) -1.91 1.12 0.34; Ni(s) 0.40 0.27 -0.19"}, "run_times": ["a search for a fragment's poses with the learned potential PET-MAD (145 atoms): 1,657 s on 16 vCPUs (AMD EPYC).", "relaxations with a learned potential, and not DFT (145 atoms): 28 s on one shared H100.", "rev-vdW-DF2 relaxation of a slab, 5 runs (112 to 145 atoms): 39 to 532 s each on 16 vCPUs (AMD EPYC, Intel Xeon).", "rev-vdW-DF2 single point on a slab, with a search for lower electronic states, 4 runs (112 to 145 atoms): 33 to 712 s each on 16 vCPUs (AMD EPYC, Intel Xeon).", "r²SCAN+rVV10 single point on a slab, with a search for lower electronic states, 2 runs (112 to 145 atoms): 213 to 472 s each on 16 vCPUs (AMD EPYC).", "optB88-vdW single point on a slab, with a search for lower electronic states, 2 runs (112 to 145 atoms): 73 to 99 s each on 16 vCPUs (AMD EPYC).", "RPBE single point on a slab, with a search for lower electronic states, 2 runs (112 to 145 atoms): 48 to 102 s each on 16 vCPUs (AMD EPYC).", "rev-vdW-DF2 force constants of an adsorbate by finite differences in the DFT code, 6 runs (145 atoms): 828 to 1,452 s each on 16 vCPUs (AMD EPYC)."]}